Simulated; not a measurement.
{"film": "amorphous ZnSnO₃", "guest": "Re", "method": "Plane-wave PAW r²SCAN, at Γ and 330 eV, with one added atom in a few amorphous cells. The cells were quenched by a learned potential, or built by bond switching with an assumed chemistry and annealed by one, and then relaxed by DFT.", "no_result": "At every charge that was tried, r²SCAN left an electron, a hole or a spin away from the guest in most of the cells. Its gap is too narrow, so that needn't be so in the real film.", "run_times": ["a relaxation of the film alone, in r²SCAN at the searches' cutoff, in the DFT code, 2 runs (105 atoms): 19 to 21 s each on 4 vCPUs (AMD EPYC).", "the guest's starting places, by geometry alone, 2 runs: 7 to 8 s each on 4 vCPUs (AMD EPYC 9755).", "relaxations with a learned potential, and not DFT, 24 runs (106 atoms): 3 to 16 s each on one shared H100.", "relaxations at each charge, in r²SCAN at the searches' cutoff, in the DFT code, 2 runs (106 atoms): 163 to 194 s each on one H100.", "the free atom in r²SCAN, in the DFT code (1 atoms): 25 s on 8 vCPUs (AMD EPYC).", "the free atom in r²SCAN+rVV10, in the DFT code (1 atoms): 38 s on 8 vCPUs (AMD EPYC).", "the free atom in PBEsol, in the DFT code (1 atoms): 18 s on 8 vCPUs (AMD EPYC).", "the free atom in HSE06, in the DFT code (1 atoms): 29 s on 8 vCPUs (AMD EPYC).", "the free atom in DD-PBE0, in the DFT code (1 atoms): 29 s on 8 vCPUs (AMD EPYC 9755).", "the guest's own crystal, relaxed in r²SCAN, in the DFT code (2 atoms): 18 s on 8 vCPUs (AMD EPYC).", "the guest's own crystal, relaxed in r²SCAN+rVV10, in the DFT code (2 atoms): 19 s on 8 vCPUs (AMD EPYC).", "the guest's own crystal, relaxed in PBEsol, in the DFT code (2 atoms): 13 s on 8 vCPUs (AMD EPYC)."]}